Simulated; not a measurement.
{"material": "amorphous Si₆₅Ca₁₉La₁₆ oxynitride with 38% N", "family": "silicate glasses and oxynitrides", "design": {"base": "Si", "second": "Ca", "second_percent": 19, "third": "La", "third_percent": 16, "fourth": null, "fourth_percent": 0, "nitrogen": 38}, "nominal_atomic_percent": {"Ca": 7.74, "La": 6.52, "N": 22.51, "O": 36.73, "Si": 26.49}, "method": "One cell of this glass, which learned potentials quenched from the melt and DFT then relaxed. One cell's values scatter about the glass's. Springs kept the hot anions from pairing. So fast a quench leaves more disorder than a real glass has, and the composition may really crystallise or unmix. VASP then calculated the cells in r²SCAN+rVV10 at one k-point, without spin. A cell counts as relaxed if no force is over 0.15 eV/Å. A learned potential proposes how the ions follow a strain or a field, and directions in which it slides are pinned. That can leave one cell's modulus a fifth too high. The moduli are Voigt's averages, an upper bound. Neighbours are counted within 1.32 times the cation's usual distance to its three nearest anions, and their means are over the cations. The mean bond length averages each kind of bond's median. The formation energy is from the elements' crystals and molecules, whose runs had their own cutoff and k-meshes, with no correction. The electrons' responses are plain r²SCAN's. The spectrum is of independent electrons on a finer mesh, with the empty bands raised by HSE06's shift. Tauc's line is fitted where α is 30,000 to 200,000 per cm, and no gap is given where it ends well below the cells' lowest transitions. The index is at 633 nm, from ε∞ in a finite field, with that spectrum's dispersion.", "check_against_measurements": {"summary": "Against measurements on dense films and bulk glasses of oxides and oxynitrides, this method's mean error, and its root-mean-square error in a change, were: density 1% low and 5% (45 cases); Young's modulus 18% low and 21% (29 cases); index 1% high and 3% (34 cases); dielectric constant κ 3% low and 37% (76 cases); Tauc gap 13% low and 23% (31 cases, and 1 with no value). Over amorphous materials of all sorts, they were 1% high and 2% for 50 bond lengths, and 1% high and 13% for 53 coordination numbers. No formation energy or thermal conductivity was compared.", "properties": {"density": {"bar": "met", "least_change_taken_as_resolved": "12%"}, "Young's modulus": {"bar": "missed, with an error in a change of 21% (23% among films), against a bar of 11% and 64% for predicting no change", "least_change_taken_as_resolved": "26%"}, "refractive index": {"bar": "missed, with an error in a change of 4.1% among films, against a bar of 3.5% and 19% for predicting no change", "least_change_taken_as_resolved": "7%"}, "dielectric constant κ": {"bar": "missed, with an error in a change of 37% (45% among films), against a bar of 15% and 90% for predicting no change", "least_change_taken_as_resolved": "45%"}, "Tauc gap": {"bar": "missed, with an error in a change of 23%, against a bar of 9% and 39% for predicting no change", "least_change_taken_as_resolved": "26%"}, "mean bond length": {"bar": "missed, with an error in a change of 2.7% among films, against a bar of 2% and 22% for predicting no change", "least_change_taken_as_resolved": "4%"}, "mean coordination number": {"bar": "missed, with an error in a change of 13% (15% among films), against a bar of 10% and 69% for predicting no change", "least_change_taken_as_resolved": "17%"}}}, "atoms_in_the_cell": {"Ca": 8, "La": 7, "N": 23, "O": 38, "Si": 27}, "density_g_per_cm3": 3.604, "youngs_modulus_gpa": 94.267, "mean_coordination": 5.0, "mean_bond_length_angstrom": 2.099, "formation_energy_ev_per_atom": -2.466, "static_dielectric_constant": 11.991, "refractive_index": 1.852, "tauc_gap_ev": 5.223, "bulk_modulus_gpa": 82.881, "shear_modulus_gpa": 35.968, "electronic_dielectric_constant": 3.351, "hse06_gap_between_levels_at_gamma_ev": 4.634, "failures": [], "structure_from_the_learned_potential": {"cubic_cell_side_angstrom": 11.139, "positions_angstrom": {"Ca": [[9.443, 1.206, 6.513], [0.878, 8.666, 2.232], [1.953, 1.78, 4.794], [3.498, 7.639, 7.753], [5.853, 8.305, 1.873], [5.229, 0.403, 2.853], [1.446, 10.198, 10.018], [3.124, 2.406, 9.881]], "La": [[0.525, 6.115, 9.791], [8.856, 9.043, 0.128], [7.134, 9.835, 5.656], [1.239, 5.442, 4.359], [5.047, 3.311, 5.926], [8.736, 6.372, 4.019], [7.94, 5.864, 7.807]], "N": [[2.276, 10.085, 7.795], [2.927, 10.157, 5.364], [6.023, 5.21, 1.59], [10.479, 3.067, 10.652], [5.564, 6.718, 8.723], [7.751, 8.415, 8.924], [1.328, 3.653, 8.713], [6.296, 3.96, 8.316], [4.855, 4.417, 10.332], [0.508, 8.431, 6.139], [9.214, 9.852, 6.949], [4.921, 8.893, 10.339], [4.181, 1.205, 7.242], [8.775, 0.859, 0.222], [10.651, 7.368, 0.311], [10.55, 2.169, 2.16], [9.419, 8.937, 4.468], [7.137, 4.2, 3.944], [10.05, 10.33, 2.157], [1.411, 6.096, 7.222], [10.151, 1.719, 8.581], [6.115, 10.941, 0.723], [7.018, 7.259, 0.057]], "O": [[0.001, 0.543, 0.018], [7.029, 0.781, 6.933], [0.27, 10.783, 5.693], [2.51, 7.473, 9.727], [0.226, 4.865, 1.142], [3.524, 4.254, 1.461], [4.415, 4.523, 3.93], [10.135, 7.399, 8.089], [10.196, 4.366, 3.763], [1.737, 2.707, 0.804], [3.626, 4.877, 7.965], [6.051, 1.779, 4.454], [8.112, 8.374, 2.338], [7.193, 7.461, 5.859], [11.009, 2.212, 5.038], [7.044, 1.999, 2.072], [4.005, 6.738, 0.647], [1.713, 3.558, 3.279], [5.684, 5.518, 6.263], [4.436, 7.811, 5.572], [5.976, 6.626, 3.781], [2.354, 3.771, 6.025], [6.548, 2.248, 10.666], [2.517, 8.995, 0.669], [3.594, 0.259, 10.465], [7.624, 4.676, 10.56], [10.891, 6.745, 2.899], [8.797, 5.69, 1.551], [5.094, 10.036, 7.134], [10.266, 9.576, 9.461], [10.199, 6.156, 5.819], [8.706, 2.063, 4.178], [5.928, 0.113, 9.263], [4.788, 9.407, 3.539], [9.95, 4.645, 8.485], [3.407, 1.73, 2.753], [7.525, 10.608, 3.517], [2.455, 7.914, 3.779]], "Si": [[7.401, 5.753, 0.651], [10.786, 3.304, 8.933], [3.591, 10.761, 6.928], [10.167, 2.762, 3.785], [5.81, 4.99, 3.295], [3.602, 8.815, 4.441], [2.064, 4.514, 7.45], [10.124, 0.658, 1.392], [2.712, 3.022, 2.139], [1.49, 9.814, 6.316], [3.462, 8.051, 10.917], [4.565, 5.188, 0.691], [0.026, 6.958, 6.824], [7.233, 2.54, 3.638], [9.987, 1.453, 10.232], [8.793, 9.671, 3.111], [6.321, 7.85, 9.748], [5.758, 6.84, 5.408], [10.308, 9.471, 5.73], [10.403, 6.188, 1.441], [0.155, 3.214, 0.963], [7.127, 1.178, 0.634], [5.042, 5.13, 8.735], [5.684, 0.443, 7.719], [6.443, 3.68, 9.992], [9.277, 8.933, 8.351], [5.051, 10.669, 10.538]]}}, "structure_relaxed_by_dft": {"cubic_cell_side_angstrom": 11.117, "positions_angstrom": {"Ca": [[9.43, 1.203, 6.486], [0.881, 8.665, 2.25], [1.923, 1.742, 4.772], [3.486, 7.6, 7.734], [5.849, 8.306, 1.858], [5.211, 0.402, 2.858], [1.445, 10.16, 10.021], [3.12, 2.365, 9.812]], "La": [[0.552, 6.111, 9.777], [8.845, 9.018, 0.126], [7.121, 9.825, 5.652], [1.264, 5.434, 4.346], [5.014, 3.307, 5.904], [8.71, 6.363, 4.012], [7.957, 5.868, 7.801]], "N": [[2.259, 10.08, 7.786], [2.928, 10.153, 5.356], [6.017, 5.193, 1.576], [10.442, 3.048, 10.627], [5.545, 6.716, 8.694], [7.738, 8.413, 8.901], [1.326, 3.65, 8.706], [6.293, 3.95, 8.276], [4.854, 4.408, 10.289], [0.507, 8.408, 6.13], [9.205, 9.852, 6.927], [4.912, 8.867, 10.334], [4.176, 1.219, 7.292], [8.753, 0.837, 0.225], [10.651, 7.362, 0.305], [10.523, 2.165, 2.16], [9.396, 8.896, 4.462], [7.11, 4.191, 3.941], [10.033, 10.298, 2.161], [1.403, 6.07, 7.181], [10.143, 1.704, 8.552], [6.097, 10.914, 0.737], [7.015, 7.252, 0.052]], "O": [[0.002, 0.53, 0.024], [7.024, 0.798, 6.93], [0.276, 10.762, 5.65], [2.487, 7.508, 9.705], [0.237, 4.855, 1.126], [3.52, 4.221, 1.439], [4.381, 4.533, 3.903], [10.123, 7.404, 8.096], [10.172, 4.376, 3.756], [1.728, 2.687, 0.785], [3.613, 4.882, 7.937], [6.025, 1.769, 4.448], [8.086, 8.354, 2.336], [7.175, 7.448, 5.858], [10.987, 2.228, 5.04], [7.03, 1.992, 2.072], [3.977, 6.701, 0.629], [1.691, 3.537, 3.257], [5.635, 5.507, 6.256], [4.423, 7.807, 5.571], [5.964, 6.622, 3.77], [2.36, 3.736, 6.011], [6.54, 2.24, 10.641], [2.529, 8.984, 0.704], [3.591, 0.243, 10.435], [7.617, 4.674, 10.521], [10.888, 6.737, 2.898], [8.79, 5.681, 1.549], [5.09, 10.026, 7.124], [10.236, 9.602, 9.445], [10.108, 6.151, 5.847], [8.687, 2.063, 4.179], [5.95, 0.085, 9.259], [4.802, 9.391, 3.544], [9.922, 4.631, 8.452], [3.386, 1.703, 2.746], [7.514, 10.593, 3.522], [2.45, 7.903, 3.78]], "Si": [[7.394, 5.744, 0.644], [10.76, 3.29, 8.915], [3.583, 10.754, 6.937], [10.146, 2.768, 3.779], [5.791, 4.987, 3.28], [3.6, 8.812, 4.44], [2.053, 4.492, 7.429], [10.098, 0.649, 1.397], [2.698, 3.001, 2.121], [1.487, 9.792, 6.303], [3.46, 8.042, 10.908], [4.564, 5.161, 0.675], [0.011, 6.938, 6.815], [7.213, 2.535, 3.636], [9.962, 1.429, 10.202], [8.777, 9.644, 3.115], [6.309, 7.834, 9.719], [5.739, 6.829, 5.401], [10.29, 9.446, 5.71], [10.396, 6.179, 1.441], [0.147, 3.2, 0.954], [7.108, 1.17, 0.634], [5.044, 5.12, 8.686], [5.685, 0.454, 7.728], [6.439, 3.667, 9.953], [9.256, 8.942, 8.331], [5.048, 10.632, 10.525]]}}, "run_times": ["melt and quench on the learned potential PET-MAD-S 1.6 (with VASP's single points, to correct its pressure), 6 runs (98 to 103 atoms): 8,513 to 9,516 s each on 4 vCPUs (AMD EPYC).", "r²SCAN+rVV10 relaxation in VASP, 6 runs (98 to 103 atoms): 309 to 1,282 s each on 16 vCPUs (AMD EPYC, Intel Xeon).", "r²SCAN response to a field in VASP, 4 runs (98 to 103 atoms): 1,578 to 2,744 s each on 16 vCPUs (AMD EPYC, Intel Xeon).", "r²SCAN response to a field in VASP (again, by damped steps, as the Born charges had missed their sum rule), 2 runs (98 atoms): 2,546 to 3,207 s each on 16 vCPUs (AMD EPYC).", "r²SCAN+rVV10 force constants in VASP, 4 runs (98 to 103 atoms): 506 to 851 s each on 16 vCPUs (AMD EPYC, Intel Xeon).", "r²SCAN+rVV10 elastic constants in VASP, 6 runs (98 to 103 atoms): 897 to 1,865 s each on 16 vCPUs (AMD EPYC).", "HSE06 levels in VASP, 4 runs (98 to 103 atoms): 163 to 358 s each on 16 vCPUs (AMD EPYC, Intel Xeon).", "r²SCAN optical spectrum in VASP, 4 runs (98 to 103 atoms): 722 to 1,026 s each on 16 vCPUs (AMD EPYC, Intel Xeon)."]}